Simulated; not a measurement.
{"formula": "NaOs2Br8", "space_group": "P-1", "property": "a calculation that gave no result", "of": {"calculation": "a fit to the energies of spin orders", "settings": {"transition": "Néel"}}, "method": {"name": "a fit to the energies of spin orders, for the crystal as relaxed in r²SCAN+rVV10", "program": "The DFT code for the ground state"}, "notes": ["The remaining notes are on the crystal's structure and ground state.", "r²SCAN+rVV10 can choose the wrong magnetic order, or give one to a crystal that really has none."], "caution": "The crystal's structure or ground state is in some doubt; see the notes after the results.", "structure": {"cell": {"a": 7.236, "b": 6.801, "c": 6.784, "alpha": 88.2, "beta": 106.71, "gamma": 106.06}, "sites": [["Na", "1a", 0, 0, 0], ["Os", "2i", 0.4488, 0.8317, 0.9569], ["Br", "2i", 0.138, 0.7888, 0.6767], ["Br", "2i", 0.237, 0.6884, 0.1756], ["Br", "2i", 0.2909, 0.296, 0.8034], ["Br", "2i", 0.3904, 0.1951, 0.3063]], "relaxed_in": "r²SCAN+rVV10", "starting_structure": "a calculated one from the Alexandria database"}, "ground_state": {"method": "r²SCAN+rVV10", "program": "dft", "energy_above_hull_meV_per_atom": 23, "magnetic_order": "antiferromagnetic"}, "notes_on_the_results": {"notes": ["The calculation in r²SCAN+rVV10 gave no ordering temperature. The couplings were to be fitted to the energies of collinear orders. 16 runs were made, in cells of up to 22 atoms, of which 4 are left out, for moments that changed their sizes or directions. The k-meshes have 32 to 72 points. That leaves too few to fix the couplings, so there are no values. Spins that turn over or change size with their order don't follow a Heisenberg model.", "The remaining notes are on the crystal's structure and ground state.", "The crystal's relaxation moved far from the starting structure.", "In r²SCAN+rVV10, a gap as narrow as this crystal's is often half the real one, or less."]}, "run_times": {"this_calculation": ["r²SCAN+rVV10 single point, 21 runs (spin-polarised): from 8 s to 30 s (both of those: 22 atoms, 36 k-points) on 16 vCPUs, summing to 5.6 min."]}}